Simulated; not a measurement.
{"formula": "Pd12AlSb3", "space_group": "P4/mmm", "property": "optical response and colour of a metal", "method": {"name": "r²SCAN", "program": "dft", "known_error": "In our tests on 21 metals, its reflectance near 633 nm missed the measured one by 4 percentage points in the median, but by 19 to 28 in copper, TiN and AuAl₂, and in an earlier test by 38 in VN."}, "notes": ["The spectrum is that of independent particles, without local fields or spin–orbit coupling. The free electrons' damping isn't calculated, but taken as 0.1 eV. The transitions between bands are smeared by 0.1 eV, and their lifetimes, which would smooth peaks and dips, are left out.", "A reflectance is a flat surface's at normal incidence, and the colour is that of its mirror reflection in daylight. They and ε are means over polarisations. The film is free-standing and has that mean ε, and the sunlight is AM1.5G. The sphere is far smaller than the wavelength, and a value for a range is a mean over photon energy.", "The lowest plasmon is taken as the first energy at which ε₁ rises through zero with an ε₂ under 2, or under 5 if that zero is sharp."], "values": {"unscreened_plasma_energy_of_free_electrons_eV": 3.21, "least_unscreened_plasma_energy_over_polarisations_eV": 2.6, "polarisation_of_plasmon_and_onset": "across c", "lowest_plasmon_eV": null, "interband_onset_eV": null, "reflectance_percent": {"450 nm": 63, "550 nm": 65, "633 nm": 64, "650 nm": 64}, "permittivity_at_633_nm": {"ε1": -3.8, "ε2": 34}, "interband_ε2": {"0.5 eV": 38, "0.75 eV": 31, "1 eV": 39, "1.25 eV": 37, "1.5 eV": 40, "2 eV": 33, "3 eV": 12, "5 eV": 6.6}, "plasmonic_quality_−ε1/ε2_at_633_nm": 0.11, "colour_CIELAB": {"L*": 84, "a*": -1, "b*": 2, "C*": 2}, "sunlight_absorbed_by_an_opaque_piece_percent": 38, "daylight_through_a_10_nm_film_percent": 15, "width_of_hyperbolic_range_eV": 0.0, "absorption_of_a_small_sphere_in_water_um2_per_um3": {"400 to 700 nm": 13, "700 to 1350 nm": 3.4}, "mean_interband_ε2_from_800_to_2500_nm": 36}, "structure": {"cell": {"a": 3.991, "c": 15.876}, "sites": [["Pd", "1a", 0, 0, 0], ["Pd", "1b", 0, 0, 0.5], ["Pd", "2g", 0, 0, 0.2475], ["Pd", "4i", 0, 0.5, 0.118], ["Pd", "4i", 0, 0.5, 0.373], ["Al", "1c", 0.5, 0.5, 0], ["Sb", "1d", 0.5, 0.5, 0.5], ["Sb", "2h", 0.5, 0.5, 0.2416]], "relaxed_in": "r²SCAN", "starting_structure": "a calculated one from the Alexandria database"}, "ground_state": {"method": "r²SCAN", "program": "dft", "energy_above_hull_meV_per_atom": 48, "magnetic_order": "none"}, "notes_on_the_results": {"notes": ["The free electrons' plasma energy is 3.21 eV (3.5 across c and 2.6 along c). The plasmon is given for light polarised across c, where the crystal conducts best. That polarisation's ε₁ first rises through zero at 0.66 eV, but with an ε₂ of 34 that is too damped to count as a plasmon. That polarisation has no plasmon up to 24 eV.", "Up to 8 eV, the mean ε₂ of the transitions between bands has a local peak of 41 at 1.6 eV. For light polarised across c, the ε₂ of the transitions between bands is already over 1 at 0.3 eV, the lowest energy that is looked at, so no onset is given.", "Between 0.5 and 5 eV, a small sphere of it in water absorbs with its most prominent peak at 4.05 eV, where its cross-section for each volume is 64 μm² per μm³ and ε is −1.7 + 6.2i. The sphere's plasmon needs ε₁ near −3.5 and a small ε₂.", "From 1.72 eV to 1.92 eV, ε₁ is negative for one polarisation and positive for another, and that is the widest of several such stretches. But to count as hyperbolic it has to be larger in size than ε₂ in both, and no such range is 0.05 eV wide. Within that stretch it comes nearest at 1.84 eV, where ε is −2.8 + 36i across c and 3.2 + 36i along c."]}, "run_times": {"this_property": ["r²SCAN single point with independent-particle optics (16 atoms, 256 k-points, 128-point k-mesh for the optics, 273 bands, k·p interpolation between the k-points): 5.5 min on 4 vCPUs (Intel Xeon)."]}}